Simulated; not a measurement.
{"formula": "Er(NO3)3", "space_group": "P2_1/c", "property": "electric field gradients and quadrupole couplings", "method": {"name": "r²SCAN+rVV10", "program": "our DFT code", "known_error": "In our tests on 74 crystals, 83 quadrupole couplings of various elements lay typically 10% from the measured ones, and within 25% four times in five, though small ones can be far off."}, "notes": ["The gradients are for atoms at rest. Vzz is the tensor's principal value of largest size. A coupling is the size of eQVzz/h, for the isotope's tabulated quadrupole moment Q (Stone, IAEA, INDC(NDS)-0833, 2021). A site's number counts its element's sites in the structure's order.", "Any hyperfine field from the 4f moments of Er is left out.", "The remaining notes are on the crystal's structure and ground state.", "Er is calculated as trivalent, with its 4f electrons held in the core, so their moment and levels are left out. Its PAW file is pslibrary's, regenerated with an added f projector that was set by agreement with VASP.", "The gap in r²SCAN+rVV10 is usually too narrow, but the 4f levels that are left out, above all Pr's and Tb's, can really lie inside a wide gap, and make the real one narrower still."], "caution": "Some of these results are doubtful; see the notes after them.", "values": {"sites": {"Er": {"Vzz_1e21_V_per_m2": null}, "N1": {"Vzz_1e21_V_per_m2": -0.59, "asymmetry": 0.97, "Vzz_axis": "at 87° to its shortest bond (to O)", "isotope": "14N", "quadrupole_coupling_size_MHz": 0.294, "highest_NQR_line_MHz": 0.291}, "N2": {"Vzz_1e21_V_per_m2": 0.75, "asymmetry": 0.89, "Vzz_axis": "at 13° to its shortest bond (to O)", "isotope": "14N", "quadrupole_coupling_size_MHz": 0.371, "highest_NQR_line_MHz": 0.361}, "N3": {"Vzz_1e21_V_per_m2": 0.92, "asymmetry": 0.4, "Vzz_axis": "towards a neighbouring O", "isotope": "14N", "quadrupole_coupling_size_MHz": 0.454, "highest_NQR_line_MHz": 0.386}, "O1": {"Vzz_1e21_V_per_m2": 21.0, "asymmetry": 0.68, "isotope": "17O", "quadrupole_coupling_size_MHz": 13.0, "highest_NQR_line_MHz": 3.63}, "O2": {"Vzz_1e21_V_per_m2": 21.2, "asymmetry": 0.66, "isotope": "17O", "quadrupole_coupling_size_MHz": 13.2, "highest_NQR_line_MHz": 3.68}, "O3": {"Vzz_1e21_V_per_m2": 21.2, "asymmetry": 0.77, "isotope": "17O", "quadrupole_coupling_size_MHz": 13.1, "highest_NQR_line_MHz": 3.6}, "O4": {"Vzz_1e21_V_per_m2": 21.0, "asymmetry": 0.7, "isotope": "17O", "quadrupole_coupling_size_MHz": 13.0, "highest_NQR_line_MHz": 3.61}, "O5": {"Vzz_1e21_V_per_m2": 21.5, "asymmetry": 0.29, "isotope": "17O", "quadrupole_coupling_size_MHz": 13.3, "highest_NQR_line_MHz": 3.93}, "O6": {"Vzz_1e21_V_per_m2": 21.8, "asymmetry": 0.78, "isotope": "17O", "quadrupole_coupling_size_MHz": 13.5, "highest_NQR_line_MHz": 3.69}, "O7": {"Vzz_1e21_V_per_m2": 20.7, "asymmetry": 0.73, "isotope": "17O", "quadrupole_coupling_size_MHz": 12.8, "highest_NQR_line_MHz": 3.54}, "O8": {"Vzz_1e21_V_per_m2": 20.5, "asymmetry": 0.75, "isotope": "17O", "quadrupole_coupling_size_MHz": 12.7, "highest_NQR_line_MHz": 3.49}, "O9": {"Vzz_1e21_V_per_m2": 19.4, "asymmetry": 0.96, "isotope": "17O", "quadrupole_coupling_size_MHz": 12.0, "highest_NQR_line_MHz": 3.2}}}, "structure": {"cell": {"a": 10.832, "b": 6.034, "c": 9.461, "beta": 92.92}, "sites": [["Er", "4e", 0.2368, 0.1787, 0.211], ["N", "4e", 0.0089, 0.1117, 0.6728], ["N", "4e", 0.2881, 0.7301, 0.1957], ["N", "4e", 0.3841, 0.2153, 0.9698], ["O", "4e", 0.0489, 0.2394, 0.5812], ["O", "4e", 0.0798, 0.0686, 0.779], ["O", "4e", 0.0965, 0.5331, 0.8413], ["O", "4e", 0.2206, 0.6768, 0.6012], ["O", "4e", 0.2648, 0.2328, 0.9553], ["O", "4e", 0.3136, 0.5302, 0.1882], ["O", "4e", 0.3307, 0.6548, 0.7966], ["O", "4e", 0.4265, 0.1533, 0.0875], ["O", "4e", 0.445, 0.2384, 0.369]], "relaxed_in": "r²SCAN+rVV10", "starting_structure": "a calculated one from the Materials Project"}, "ground_state": {"method": "r²SCAN+rVV10", "program": "our DFT code", "energy_above_hull_meV_per_atom": 0, "magnetic_order_without_4f_moments": "none"}, "notes_on_the_results": {"notes": ["In 10²¹ V/m², Vzz comes out as −7.83 (asymmetry 0.54) at Er. That isn't given as a value, since the 4f electrons are frozen as a round shell, which leaves out their own gradient.", "By Löwdin's projections, N1's p orbital along the axis of Vzz holds 1.15 electrons, and the two across it 0.98 each on average; N2's p orbital along the axis of Vzz holds 0.99 electrons, and the two across it 1.06 each on average; N3's p orbital along the axis of Vzz holds 0.98 electrons, and the two across it 1.07 each on average. These counts move charge from anions to cations, so they compare only between sites with like neighbours, and to about 0.03 electron. In our tests an imbalance of under 0.2 electron followed the gradient poorly.", "Where the asymmetry is near 1, Vzz's sign and axis say little."]}, "run_times": {"this_property": ["Our DFT code, r²SCAN+rVV10 single point with electric field gradients (52 atoms, 72 k-points): 37 s on 16 vCPUs (AMD EPYC).", "Our DFT code, r²SCAN+rVV10 single point (52 atoms, 72 k-points): 50 s on 16 vCPUs (AMD EPYC).", "Together these used 23 vCPU-minutes."]}}